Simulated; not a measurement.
{"property": "binding energies and charge levels of a defect pair", "host": "diamond", "formula": "C", "space_group": "Fd-3m", "defect": "N on a site of C next to S on a site of C", "symbol": "N_C–S_C", "method": "The defects' values and the gaps are calculated by DFT, and not measured. The main ones are the hybrid HSE06's, with r²SCAN's beside them where those were obtained. The program is the DFT code, a plane-wave PAW code, at 420 eV, with one mean-value k-point in each supercell. In every functional the cell is held at r²SCAN's lattice, and the host's sites and the distances between them are r²SCAN's. At each charge r²SCAN relaxed many starts in the small cell (sites, bonds made or broken, spins and random moves), and the best of those in the main cell. HSE06 then relaxed the best few at the charges that might be stable, with further starts where a carrier might settle on one atom. In the main cell the lowest states' energies add r²SCAN's change from that k-point to a 2×2×2 mesh. Charged cells have Kumagai and Oba's correction (Phys. Rev. B 89, 195205), by our own code, with the static permittivity. Band edges are the perfect crystal's in the same functional, a hybrid's from a coarse mesh plus r²SCAN's change to a fine one, and they aren't shifted to the measured gap. As a check of the size, r²SCAN's lowest structures were relaxed again in the large cell. There is no spin–orbit coupling, dispersion term or vibrational energy. Each run's spin is collinear and fixed. Open shells with no net spin were tried only on dangling bonds in a covalent crystal, or where some moments had turned over by themselves. Holes on separate anions were mostly tried only with parallel spins, so their net spin is undecided.", "known_error": "Against 60 measured levels of pairs, most of them in Si and none a deep one in an oxide, this method's HSE06 missed by 0.09 eV on average and by at most 0.42, so close levels or spins may be in the wrong order, and 14 of the 60 came out metastable or at or beyond a band's edge. Against 18 measured binding energies HSE06 missed by 0.21 eV on average and by at most 0.74, nearly always binding too strongly. Other functionals' values weren't checked against measurements. Levels in wide-gap oxides and nitrides are probably less sure, since they move with the share of exact exchange. The large cell moved about 95% of r²SCAN's levels and bindings by 0.09 eV or less, though it tends to move a layered host's further. Searching 61 defects again, with three times the random moves, found a lower state in HSE06 for 5 of them, by 0.2 to 0.5 eV, and at 7 of 183 stable charges.", "definitions": "The two parts are nearest neighbours of their kinds of site, except where an atom has left its site and joins them, and an interstitial lies beside its partner or on an atom beside it. A binding energy is the separate parts' energy less the pair's, so it's positive where they attract. At a fixed charge the parts share it in the cheapest way that their counted states allow, which may leave a hole (h⁺) or an electron (e⁻) to the crystal. At a given Fermi level each has its own stable charge, and electrons come and go at that level. A neutral defect is the lowest of its neutral state and its charged ones with their carriers given to the crystal, at the band's edge or self-trapped. Each charge has the lowest sites, shape and spin that were found for it, so a level may join states on unlike sites. Levels are thermodynamic. Stable charges, structures and unlabelled values are HSE06's. A level at or just beyond an edge is of a localised state, and may lie inside the real gap, above all where HSE06's is too narrow. Another functional's values are for the same charges, from its own valence band, and may lie outside its own gap. They're left out where no such state was obtained in it, or its lowest isn't counted. A state isn't counted if a carrier has over 30% of its weight spread on the far half of the atoms, so shallow, hydrogen-like levels are missing, and such a donor or acceptor shows as charged across the gap. Nor is one in which the host breaks down at an extreme charge, by joining its anions with more holes than the parts bring or by further atoms leaving their sites, though most that have a milder charge's shape do count, as do most pairs with v_O at +2. Such states weren't searched in full. A state's energy is its cell's less the perfect cell's, with its electrons exchanged at the valence band's top and no reservoir for its atoms. Its nearest atoms are in Å from its middle. An atom's moment is the spin in its share of the cell, which can be a neighbour's dangling bond's. A small v is a vacancy.", "notes_with_values_in_HSE06_unless_they_name_another_method": ["Some of these results are doubtful; see the notes after them."], "band_gap_eV": {"HSE06": 5.3, "r2SCAN": 4.36}, "binding_energies": {"at_fixed_charge": [{"reaction": "N_C(+1) + S_C(+1) → N_C–S_C(+2)", "binding_eV": {"HSE06": 0.33, "r2SCAN": 0.3, "r2SCAN_in_the_large_cell": 0.3}}, {"reaction": "N_C(0) + S_C(+1) → N_C–S_C(+1)", "binding_eV": {"HSE06": 3.17, "r2SCAN": 2.87, "r2SCAN_in_the_large_cell": 2.89}}, {"reaction": "N_C(-1) + S_C(0) → N_C–S_C(-1)", "binding_eV": {"HSE06": 3.15, "r2SCAN": 3.24, "r2SCAN_in_the_large_cell": 3.15}}], "by_fermi_level_in_HSE06": [{"fermi_level": "the valence band's top", "reaction": "N_C(+1) + S_C(+2) + e⁻ → N_C–S_C(+2)", "binding_eV": {"HSE06": -2.14}}, {"fermi_level": "mid-gap", "reaction": "N_C(+1) + S_C(+1) + e⁻ → N_C–S_C(+1)", "binding_eV": {"HSE06": 2.39}}, {"fermi_level": "the conduction band's bottom", "reaction": "N_C(-1) + S_C(-1) → N_C–S_C(-1) + e⁻", "binding_eV": {"HSE06": 3.06}}], "between_neutral_defects_in_HSE06": {"binding_eV": {"HSE06": 2.6}, "with_their_carriers_in_the_crystal": []}}, "stable_charges_in_HSE06": [2, 1, -1], "charge_transition_levels": [{"transition": "(+2/+1)", "above_valence_band_eV": {"HSE06": 0.6, "r2SCAN": 0.23, "r2SCAN_in_the_large_cell": 0.2}, "below_conduction_band_in_HSE06_eV": 4.71}, {"transition": "(+1/-1)", "above_valence_band_eV": {"HSE06": 4.19, "r2SCAN": 3.48, "r2SCAN_in_the_large_cell": 3.48}, "below_conduction_band_in_HSE06_eV": 1.11}], "levels_of_metastable_charges_between": [{"transition": "(+1/0)", "above_valence_band_eV": {"HSE06": 4.33, "r2SCAN": 3.67}, "below_conduction_band_in_HSE06_eV": 0.97}, {"transition": "(0/-1)", "above_valence_band_eV": {"HSE06": 4.05, "r2SCAN": 3.29}, "below_conduction_band_in_HSE06_eV": 1.26}], "levels_at_or_just_beyond_an_edge_in_HSE06": [{"transition": "(-1/-2)", "above_valence_band_eV": {"HSE06": 5.32, "r2SCAN": 4.64, "r2SCAN_in_the_large_cell": 4.61}, "below_conduction_band_in_HSE06_eV": -0.01}], "parts_alone": {"N_C": {"stable_charges_in_HSE06": [1, 0, -1], "charge_transition_levels": [{"transition": "(+1/0)", "above_valence_band_eV": {"HSE06": 3.44, "r2SCAN": 2.8, "r2SCAN_in_the_large_cell": 2.79}, "below_conduction_band_in_HSE06_eV": 1.87}, {"transition": "(0/-1)", "above_valence_band_eV": {"HSE06": 4.59, "r2SCAN": 4.04, "r2SCAN_in_the_large_cell": 4.01}, "below_conduction_band_in_HSE06_eV": 0.71}]}, "S_C": {"stable_charges_in_HSE06": [2, 1, 0, -1], "charge_transition_levels": [{"transition": "(+2/+1)", "above_valence_band_eV": {"HSE06": 2.47, "r2SCAN": 1.88, "r2SCAN_in_the_large_cell": 1.86}, "below_conduction_band_in_HSE06_eV": 2.84}, {"transition": "(+1/0)", "above_valence_band_eV": {"HSE06": 3.76, "r2SCAN": 3.28, "r2SCAN_in_the_large_cell": 3.21}, "below_conduction_band_in_HSE06_eV": 1.54}, {"transition": "(0/-1)", "above_valence_band_eV": {"HSE06": 5.21, "r2SCAN": 4.43, "r2SCAN_in_the_large_cell": 4.38}, "below_conduction_band_in_HSE06_eV": 0.09}]}}, "states": [{"method": "HSE06, with r²SCAN's change to the finer mesh in its energy", "charge": 3, "stable_for_fermi_levels_eV": null, "net_spin_μB": 0, "structure": "One N lies on a 4-fold site of C, with 3 C at 1.57 Å and 1 S at 1.68 Å. One S lies on a 4-fold site of C, with 1 N at 1.68 Å and 3 C at 1.69 Å. Those two atoms are 1.68 Å apart.", "energy_eV": {"HSE06": -776.477}, "of_which_Kumagai_Oba_correction_eV": 3.085}, {"method": "HSE06, with r²SCAN's change to the finer mesh in its energy", "charge": 2, "stable_for_fermi_levels_eV": [0.0, 0.6], "net_spin_μB": 1, "structure": "One N lies 0.34 Å from a 4-fold site of C, with 3 C at 1.49 Å and 1 S at 1.98 Å. One S lies on a 4-fold site of C, with 3 C at 1.68 Å and 1 N at 1.98 Å. Those two atoms are 1.98 Å apart. Its largest moments, in μB, are 0.45 on N and 0.34 on S.", "energy_eV": {"HSE06": -777.029}, "of_which_Kumagai_Oba_correction_eV": 1.435, "nearest_atoms": ["N 0.57 -0.57 0.57", "S -0.57 0.57 -0.57", "C 1.32 0.48 1.32", "C -0.48 -1.32 1.32", "C 1.32 -1.32 -0.48", "C 0.45 1.51 -1.52", "C -1.51 -0.45 -1.52", "C -1.51 1.51 0.45"]}, {"method": "HSE06, with r²SCAN's change to the finer mesh in its energy", "charge": 1, "stable_for_fermi_levels_eV": [0.6, 4.19], "net_spin_μB": 0, "structure": "One N lies 0.51 Å from a 4-fold site of C, with 3 C at 1.44 to 1.45 Å. One S lies on a 4-fold site of C, with 3 C at 1.68 Å and 1 N at 2.15 Å. Those two atoms are 2.15 Å apart.", "energy_eV": {"HSE06": -776.432}, "of_which_Kumagai_Oba_correction_eV": 0.405, "nearest_atoms": ["N 0.62 -0.62 0.62", "S -0.62 0.62 -0.62", "C -0.49 -1.27 1.27", "C 1.27 0.49 1.27", "C 1.27 -1.27 -0.49", "C 0.38 1.57 -1.57", "C -1.57 -0.38 -1.57", "C -1.57 1.57 0.38"]}, {"method": "HSE06, with r²SCAN's change to the finer mesh in its energy", "charge": 0, "stable_for_fermi_levels_eV": null, "net_spin_μB": 1, "structure": "One N lies 0.58 Å from a 4-fold site of C, with 3 C at 1.43 to 1.45 Å. One S lies on a 4-fold site of C, with 3 C at 1.67 to 1.80 Å and 1 N at 2.12 Å. Those two atoms are 2.12 Å apart. Its largest moments, in μB, are 0.30 on S and 0.16 on C.", "energy_eV": {"HSE06": -772.1}, "of_which_Kumagai_Oba_correction_eV": 0}, {"method": "HSE06, with r²SCAN's change to the finer mesh in its energy", "charge": -1, "stable_for_fermi_levels_eV": [4.19, 5.3], "net_spin_μB": 0, "structure": "One N lies 0.81 Å from a 4-fold site of C, with 2 C at 1.25 to 1.32 Å. One S lies 0.50 Å from a 4-fold site of C, with 6 C at 1.84 to 2.16 Å and 1 N at 2.27 Å. A 4-fold site of C is empty, 1.37 Å from the N and 1.05 Å from the S. Those two atoms are 2.27 Å apart. Of the host's other atoms, these have drawn apart: C–C from 1.54 to 2.27 Å.", "energy_eV": {"HSE06": -768.052}, "of_which_Kumagai_Oba_correction_eV": 0.233, "nearest_atoms": ["N -0.84 0.15 -0.84", "S 0.72 -0.39 0.72", "C -0.54 -1.03 -0.54", "C -1.75 0.46 -1.75", "C 1.09 1.11 -0.79", "C -0.79 1.11 1.09", "C 1.92 0.31 1.92", "C 0.06 -1.60 1.96", "C 1.96 -1.60 0.06", "C -0.80 1.23 -2.63", "C -2.63 1.23 -0.80"], "next_state_found": {"method": "HSE06", "higher_by_eV": {"HSE06": 1.14}, "net_spin_μB": 0, "structure": "One N lies 0.61 Å from a 4-fold site of C, with 3 C at 1.42 to 1.48 Å and 1 S at 2.09 Å. One S lies on a 4-fold site of C, with 3 C at 1.66 to 2.04 Å and 1 N at 2.09 Å. Those two atoms are 2.09 Å apart."}}, {"method": "HSE06, with r²SCAN's change to the finer mesh in its energy", "charge": -2, "stable_for_fermi_levels_eV": null, "net_spin_μB": 1, "structure": "One N lies 0.80 Å from a 4-fold site of C, with 2 C at 1.27 to 1.31 Å. One S lies 0.49 Å from a 4-fold site of C, with 6 C at 1.84 to 2.22 Å and 1 N at 2.29 Å. A 4-fold site of C is empty, 1.40 Å from the N and 1.05 Å from the S. Those two atoms are 2.29 Å apart. Of the host's other atoms, these have drawn apart: C–C from 1.54 to 2.28 Å. Its largest moments, in μB, are 0.17 on C, 0.17 on C, 0.12 on C and 0.10 on N.", "energy_eV": {"HSE06": -762.736}, "of_which_Kumagai_Oba_correction_eV": 1.057}, {"method": "HSE06, with r²SCAN's change to the finer mesh in its energy", "charge": -3, "stable_for_fermi_levels_eV": null, "net_spin_μB": 0, "structure": "One N lies 0.80 Å from a 4-fold site of C, with 2 C at 1.27 to 1.30 Å. One S lies 0.51 Å from a 4-fold site of C, with 6 C at 1.84 to 2.25 Å and 1 N at 2.29 Å. A 4-fold site of C is empty, 1.41 Å from the N and 1.05 Å from the S. Those two atoms are 2.29 Å apart. Of the host's other atoms, these have drawn apart: C–C from 1.54 to 2.28 Å.", "energy_eV": {"HSE06": -756.465}, "of_which_Kumagai_Oba_correction_eV": 2.425}], "search": {"charges_tried": [-3, -2, -1, 0, 1, 2, 3, 4, 5], "r2SCAN_relaxations_in_the_small_cell": 399, "r2SCAN_relaxations_in_the_main_cell": 26, "HSE06_relaxations": 11}, "host_crystal": {"lattice": "relaxed in r²SCAN", "primitive_cell_Å": ["0.0000 1.7800 -1.7800", "-1.7800 -1.7800 0.0000", "0.0000 1.7800 1.7800"], "atoms_Å": ["C -1.3350 0.4450 -1.3350", "C -0.4450 1.3350 1.3350"], "static_permittivity_in_r2SCAN_xx_yy_zz": [5.8, 5.8, 5.8], "supercells": {"small": {"atoms": 96, "nearest_image_Å": 8.7}, "main": {"atoms": 216, "nearest_image_Å": 10.7, "matrix": [[-3, 0, 3], [-3, 0, -3], [-3, -6, -3]], "k_point": [0.23, -0.23, -0.25]}, "large": {"atoms": 512, "nearest_image_Å": 14.2}}}, "notes_on_the_results": {"notes_with_values_in_HSE06_unless_they_name_another_method": ["N_C–S_C(-1) has rearranged so that its parts' sites are 2.52 Å apart, against 1.54 Å for the nearest such sites, so its binding and levels aren't those of a plain pair on nearest sites.", "N_C–S_C(-2) has rearranged so that its parts' sites are 2.52 Å apart, against 1.54 Å for the nearest such sites, so its binding and levels aren't those of a plain pair on nearest sites."]}, "run_times": ["search of many r²SCAN relaxations, four at a time, in the small cell, 13 runs (96 atoms): 189 to 966 s each on 16 vCPUs (AMD EPYC).", "r²SCAN relaxation, in the main cell, 30 runs: 29 to 171 s each on 8 vCPUs (AMD EPYC, Intel Xeon).", "HSE06 band edges, in the primitive cell (2 atoms): 8 s on 32 vCPUs (AMD EPYC).", "r²SCAN band edges, in the primitive cell, 2 runs (2 atoms): 6 to 27 s each on 32 vCPUs (AMD EPYC).", "HSE06 relaxation, in the main cell, 12 runs: 4 to 11 s each on one H100.", "r²SCAN single point, in the main cell on 2×2×2 k-points, 18 runs: 35 to 103 s each on 16 vCPUs (AMD EPYC, Intel Xeon).", "r²SCAN single point, in the main cell, 7 runs: 19 to 58 s each on 8 vCPUs (AMD EPYC).", "r²SCAN relaxation, in the large cell: 44 s on 32 vCPUs (AMD EPYC).", "r²SCAN relaxation, in the large cell, 5 runs: 5 to 8 s each on one H100."]}